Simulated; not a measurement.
{"material": "In₀.₆₂₅Ga₀.₃₇₅P₀.₈₇₅Sb₀.₁₂₅/ZnSe₀.₇₅Te₀.₂₅ on ZnSe₀.₇₅Te₀.₂₅(110)", "family": "junctions between semiconductors of different families", "design": {"substrate": "ZnSe0.75Te0.25", "face": "110", "first": "In0.625Ga0.375P0.875Sb0.125", "second": "ZnSe0.75Te0.25"}, "junction": "In₀.₆₂₅Ga₀.₃₇₅P₀.₈₇₅Sb₀.₁₂₅/ZnSe₀.₇₅Te₀.₂₅ on ZnSe₀.₇₅Te₀.₂₅(110)", "substrate": "ZnSe0.75Te0.25", "face": "110", "method": "VASP 6.6.1. Each layer is strained to the substrate's lattice and relaxed in r²SCAN+rVV10. Its band edges are HSE06's, plus the shift that spin–orbit coupling gives the valence edge in r²SCAN. A superlattice of the two, relaxed in r²SCAN, lines them up. An alloy's conduction edge is the centre of its lowest unfolded valley. In the first layer, high levels have a lower weight in that centre, which falls to nothing between 1.2 and 1.6 eV above the mean energy of the lower half of the valley's weight. In both layers, the small cell gives only each valley's mean over its equivalent points, which is split as the same strain splits it in the parent crystals, by their HSE06 runs. A parent with no gap, or with no run under this sign of strain, takes a similar crystal's splitting. An alloy's valence edge comes from the centre of its cell's three top levels, split again by the standard three-band formula, with its parents' calculated splitting under this strain and the cell's own strength of spin–orbit coupling.", "check_against_measurements": {"summary": "Against 14 measured junctions between families, the barrier for holes missed by 0.38 eV on average and by up to 0.75. Ten have germanium or its tin alloy as one side, six of them from one laboratory, and all ten steps came out too large in size. Only two join a III–V to a II–VI, and both came out about 0.2 eV too small. The other two, with silicon and copper chloride, came out 0.6 eV too small, and silicon-rich layers were left out of these rules after that was seen. Ten were measured on (001), where the offset depends on the interface's make-up, and all were calculated on (110). Barriers for electrons missed by 0.34 on average, their changes were no better than predicting none, and the gaps weren't scored.", "properties": {"barrier for holes": {"bar": "missed, with values 0.38 eV off on average against a bar of 0.34, though its error in a change is 0.17 where predicting no change has 0.49", "least_change_taken_as_resolved": "0.65 eV"}}, "failed": {"barrier for electrons": "an error in a change of 0.34 eV, against a bar of 0.17 and 0.33 for predicting no change"}}, "limits": "The atoms are at rest and the interfaces abrupt. Each layer is taken as coherent and uniform, whether or not it could be grown so. This method's gaps are mostly too small, by up to about 0.3 eV in cubic III–V compounds, 0.5 in cubic II–VI ones and 0.9 in ZnO, so it can close a narrow gap that is really open. Real interfaces between families mix and dope each other, which is left out. Against the centre of the top levels in cells of 256 atoms, in r²SCAN without spin–orbit coupling, an alloy's valence edge was mostly within 0.04 eV, but up to 0.12 too low in alloys of very unlike anions, whose highest, partly localised level lay up to 0.18 above it. The small cell also mixes the valleys, so the conduction edge can lie 0.3 eV or more above the cell's lowest level, and is then uncertain by about 0.1. The check against measurements was made without the lower weight of high levels or the parents' splitting of the valleys, so it doesn't test those steps.", "definition": "A barrier is the step in energy that a carrier meets in passing from the first layer into the second, as the mean of the superlattice's two interfaces. For electrons it is the second layer's conduction edge less the first's, and for holes the first layer's valence edge less the second's.", "barriers_eV": {"HSE06": {"electrons": 0.171, "holes": 0.625}, "HSE06 with spin–orbit coupling": {"electrons": 0.171, "holes": 0.537}}, "alignment_as_calculated": "of type I, with both carriers in the first layer, though its smaller barrier is near enough to zero for the method's error to change the type", "first_layer": {"material": "In0.625Ga0.375P0.875Sb0.125", "cell": "one special quasirandom structure of 32 atoms", "unstrained_a_by_Vegards_law_A": 5.798, "mean_strain_in_plane_percent": -0.71, "strain_along_growth_axis_percent": 0.47, "mean_tensile_stress_in_plane_GPa": -1.0, "mean_bond_lengths_A": {"Ga–P": 2.397, "Ga–Sb": 2.568, "In–P": 2.537, "In–Sb": 2.718}, "band_gap_eV": {"HSE06": 1.327, "HSE06 with spin–orbit coupling": 1.236}, "HSE06_valleys_above_conduction_edge_eV": {"Γ": [0.0], "L": [0.54, 0.54, 0.43, 0.43], "X": [0.64, 0.64, 0.57], "Δ": [0.66, 0.66, 0.6]}, "splitting_of_top_two_valence_bands_from_its_parents_under_this_strain_eV": 0.051, "small_cells_own_highest_level_above_the_valence_edge_eV": 0.101, "structure_before_relaxing": {"cell_A": [[8.142, 0.0, 0.0], [0.0, 11.514, 0.0], [0.0, 0.0, 8.235]], "symbols": ["In", "P", "Ga", "P", "In", "P", "In", "P", "In", "P", "In", "P", "Ga", "P", "In", "P", "In", "P", "Ga", "P", "In", "P", "Ga", "P", "In", "Sb", "Ga", "P", "Ga", "Sb", "In", "P"], "positions_A": [[0.0, 0.0, 1.029], [0.0, 1.439, 3.088], [2.035, 2.878, 3.088], [2.035, 4.318, 1.029], [0.0, 0.0, 5.147], [0.0, 1.439, 7.205], [2.035, 2.878, 7.205], [2.035, 4.318, 5.147], [0.0, 5.757, 1.029], [0.0, 7.196, 3.088], [2.035, 8.636, 3.088], [2.035, 10.075, 1.029], [0.0, 5.757, 5.147], [0.0, 7.196, 7.205], [2.035, 8.636, 7.205], [2.035, 10.075, 5.147], [4.071, 0.0, 1.029], [4.071, 1.439, 3.088], [6.106, 2.878, 3.088], [6.106, 4.318, 1.029], [4.071, 0.0, 5.147], [4.071, 1.439, 7.205], [6.106, 2.878, 7.205], [6.106, 4.318, 5.147], [4.071, 5.757, 1.029], [4.071, 7.196, 3.088], [6.106, 8.636, 3.088], [6.106, 10.075, 1.029], [4.071, 5.757, 5.147], [4.071, 7.196, 7.205], [6.106, 8.636, 7.205], [6.106, 10.075, 5.147]]}, "structure_after_relaxing": {"cell_A": [[8.142, 0.0, 0.0], [0.0, 11.514, 0.0], [0.0, 0.0, 8.238]], "symbols": ["In", "P", "Ga", "P", "In", "P", "In", "P", "In", "P", "In", "P", "Ga", "P", "In", "P", "In", "P", "Ga", "P", "In", "P", "Ga", "P", "In", "Sb", "Ga", "P", "Ga", "Sb", "In", "P"], "positions_A": [[-0.035, 0.134, 1.072], [-0.002, 1.632, 3.11], [2.009, 2.908, 3.124], [1.967, 4.168, 1.139], [-0.035, 0.13, 5.118], [-0.111, 1.525, 7.199], [2.022, 2.897, 7.17], [1.989, 4.336, 5.035], [-0.041, 5.72, 1.059], [-0.099, 7.163, 3.185], [1.902, 8.714, 3.115], [2.001, 10.158, 1.026], [-0.038, 5.713, 5.11], [-0.002, 7.044, 7.105], [1.903, 8.706, 7.18], [2.007, 10.202, 5.152], [4.119, 0.067, 1.073], [4.072, 1.636, 3.105], [6.128, 2.9, 3.113], [6.165, 4.073, 1.026], [4.121, 0.074, 5.113], [4.187, 1.523, 7.201], [6.128, 2.89, 7.174], [6.143, 4.239, 5.139], [4.096, 5.462, 1.075], [4.164, 7.178, 3.169], [6.246, 8.692, 3.127], [6.161, 10.028, 1.148], [4.094, 5.479, 5.096], [4.056, 7.043, 7.123], [6.225, 8.69, 7.189], [6.155, 10.071, 5.044]]}}, "second_layer": {"material": "ZnSe0.75Te0.25", "cell": "one special quasirandom structure of 32 atoms", "unstrained_a_by_Vegards_law_A": 5.757, "mean_strain_in_plane_percent": 0.0, "strain_along_growth_axis_percent": 0.05, "mean_tensile_stress_in_plane_GPa": 0.0, "mean_bond_lengths_A": {"Zn–Se": 2.461, "Zn–Te": 2.597}, "band_gap_eV": {"HSE06": 2.123, "HSE06 with spin–orbit coupling": 1.944}, "HSE06_valleys_above_conduction_edge_eV": {"Γ": [0.0], "L": [1.09, 1.09, 1.09, 1.09], "X": [1.33, 1.33, 1.33], "Δ": [1.42, 1.42, 1.42]}, "splitting_of_top_two_valence_bands_from_its_parents_under_this_strain_eV": 0.0, "small_cells_own_highest_level_above_the_valence_edge_eV": 0.086, "structure_before_relaxing": {"cell_A": [[8.142, 0.0, 0.0], [0.0, 11.514, 0.0], [0.0, 0.0, 8.142]], "symbols": ["Zn", "Se", "Zn", "Se", "Zn", "Se", "Zn", "Se", "Zn", "Se", "Zn", "Se", "Zn", "Te", "Zn", "Se", "Zn", "Se", "Zn", "Se", "Zn", "Te", "Zn", "Te", "Zn", "Se", "Zn", "Se", "Zn", "Te", "Zn", "Se"], "positions_A": [[0.0, 0.0, 1.018], [0.0, 1.439, 3.053], [2.035, 2.878, 3.053], [2.035, 4.318, 1.018], [0.0, 0.0, 5.089], [0.0, 1.439, 7.124], [2.035, 2.878, 7.124], [2.035, 4.318, 5.089], [0.0, 5.757, 1.018], [0.0, 7.196, 3.053], [2.035, 8.636, 3.053], [2.035, 10.075, 1.018], [0.0, 5.757, 5.089], [0.0, 7.196, 7.124], [2.035, 8.636, 7.124], [2.035, 10.075, 5.089], [4.071, 0.0, 1.018], [4.071, 1.439, 3.053], [6.106, 2.878, 3.053], [6.106, 4.318, 1.018], [4.071, 0.0, 5.089], [4.071, 1.439, 7.124], [6.106, 2.878, 7.124], [6.106, 4.318, 5.089], [4.071, 5.757, 1.018], [4.071, 7.196, 3.053], [6.106, 8.636, 3.053], [6.106, 10.075, 1.018], [4.071, 5.757, 5.089], [4.071, 7.196, 7.124], [6.106, 8.636, 7.124], [6.106, 10.075, 5.089]]}, "structure_after_relaxing": {"cell_A": [[8.142, 0.0, 0.0], [0.0, 11.514, 0.0], [0.0, 0.0, 8.146]], "symbols": ["Zn", "Se", "Zn", "Se", "Zn", "Se", "Zn", "Se", "Zn", "Se", "Zn", "Se", "Zn", "Te", "Zn", "Se", "Zn", "Se", "Zn", "Se", "Zn", "Te", "Zn", "Te", "Zn", "Se", "Zn", "Se", "Zn", "Te", "Zn", "Se"], "positions_A": [[0.009, 0.004, 1.035], [0.02, 1.41, 3.04], [2.029, 2.835, 3.05], [2.019, 4.29, 1.065], [-0.0, 0.025, 5.074], [0.022, 1.406, 7.143], [1.949, 2.95, 7.133], [2.021, 4.285, 5.045], [0.002, 5.702, 1.121], [0.015, 7.229, 3.034], [2.025, 8.637, 3.046], [2.014, 10.102, 1.075], [0.092, 5.783, 4.984], [0.014, 7.223, 7.143], [2.035, 8.831, 7.138], [2.018, 10.108, 5.038], [4.061, -0.083, 1.119], [4.049, 1.414, 3.037], [6.11, 2.743, 2.969], [6.122, 4.288, 1.07], [4.072, -0.051, 4.989], [4.054, 1.41, 7.143], [6.2, 2.867, 7.222], [6.12, 4.287, 5.049], [4.067, 5.677, 1.109], [4.055, 7.223, 3.034], [6.115, 8.612, 3.055], [6.126, 10.098, 1.071], [3.979, 5.762, 4.997], [4.056, 7.222, 7.146], [6.105, 8.804, 7.123], [6.124, 10.104, 5.035]]}}, "superlattice_before_relaxing": {"cell_A": [[8.142, 0.0, 0.0], [0.0, 11.514, 0.0], [0.0, 0.0, 32.768]], "symbols": ["In", "P", "Ga", "P", "In", "P", "In", "P", "In", "P", "In", "P", "Ga", "P", "In", "P", "In", "P", "Ga", "P", "In", "P", "Ga", "P", "In", "Sb", "Ga", "P", "Ga", "Sb", "In", "P", "In", "P", "Ga", "P", "In", "P", "In", "P", "In", "P", "In", "P", "Ga", "P", "In", "P", "In", "P", "Ga", "P", "In", "P", "Ga", "P", "In", "Sb", "Ga", "P", "Ga", "Sb", "In", "P", "Zn", "Se", "Zn", "Se", "Zn", "Se", "Zn", "Se", "Zn", "Se", "Zn", "Se", "Zn", "Te", "Zn", "Se", "Zn", "Se", "Zn", "Se", "Zn", "Te", "Zn", "Te", "Zn", "Se", "Zn", "Se", "Zn", "Te", "Zn", "Se", "Zn", "Se", "Zn", "Se", "Zn", "Se", "Zn", "Se", "Zn", "Se", "Zn", "Se", "Zn", "Te", "Zn", "Se", "Zn", "Se", "Zn", "Se", "Zn", "Te", "Zn", "Te", "Zn", "Se", "Zn", "Se", "Zn", "Te", "Zn", "Se"], "positions_A": [[8.107, 0.134, 1.072], [8.14, 1.632, 3.11], [2.009, 2.908, 3.124], [1.967, 4.168, 1.139], [8.107, 0.13, 5.118], [8.031, 1.525, 7.199], [2.022, 2.897, 7.17], [1.989, 4.336, 5.035], [8.101, 5.72, 1.059], [8.043, 7.163, 3.185], [1.902, 8.714, 3.115], [2.001, 10.158, 1.026], [8.104, 5.713, 5.11], [8.139, 7.044, 7.105], [1.903, 8.706, 7.18], [2.007, 10.202, 5.152], [4.119, 0.067, 1.073], [4.072, 1.636, 3.105], [6.128, 2.9, 3.113], [6.165, 4.073, 1.026], [4.121, 0.074, 5.113], [4.187, 1.523, 7.201], [6.128, 2.89, 7.174], [6.143, 4.239, 5.139], [4.096, 5.462, 1.075], [4.164, 7.178, 3.169], [6.246, 8.692, 3.127], [6.161, 10.028, 1.148], [4.094, 5.479, 5.096], [4.056, 7.043, 7.123], [6.225, 8.69, 7.189], [6.155, 10.071, 5.044], [8.107, 0.134, 9.31], [8.14, 1.632, 11.349], [2.009, 2.908, 11.362], [1.967, 4.168, 9.377], [8.107, 0.13, 13.356], [8.031, 1.525, 15.437], [2.022, 2.897, 15.409], [1.989, 4.336, 13.273], [8.101, 5.72, 9.298], [8.043, 7.163, 11.423], [1.902, 8.714, 11.354], [2.001, 10.158, 9.265], [8.104, 5.713, 13.348], [8.139, 7.044, 15.343], [1.903, 8.706, 15.418], [2.007, 10.202, 13.39], [4.119, 0.067, 9.311], [4.072, 1.636, 11.344], [6.128, 2.9, 11.352], [6.165, 4.073, 9.264], [4.121, 0.074, 13.352], [4.187, 1.523, 15.439], [6.128, 2.89, 15.412], [6.143, 4.239, 13.377], [4.096, 5.462, 9.313], [4.164, 7.178, 11.407], [6.246, 8.692, 11.365], [6.161, 10.028, 9.387], [4.094, 5.479, 13.334], [4.056, 7.043, 15.361], [6.225, 8.69, 15.427], [6.155, 10.071, 13.282], [0.009, 0.004, 17.512], [0.02, 1.41, 19.517], [2.029, 2.835, 19.526], [2.019, 4.29, 17.542], [8.141, 0.025, 21.551], [0.022, 1.406, 23.619], [1.949, 2.95, 23.61], [2.021, 4.285, 21.522], [0.002, 5.702, 17.597], [0.015, 7.229, 19.51], [2.025, 8.637, 19.523], [2.014, 10.102, 17.552], [0.092, 5.783, 21.461], [0.014, 7.223, 23.62], [2.035, 8.831, 23.615], [2.018, 10.108, 21.515], [4.061, 11.431, 17.596], [4.049, 1.414, 19.514], [6.11, 2.743, 19.445], [6.122, 4.288, 17.547], [4.072, 11.463, 21.466], [4.054, 1.41, 23.62], [6.2, 2.867, 23.699], [6.12, 4.287, 21.526], [4.067, 5.677, 17.586], [4.055, 7.223, 19.51], [6.115, 8.612, 19.531], [6.126, 10.098, 17.548], [3.979, 5.762, 21.474], [4.056, 7.222, 23.622], [6.105, 8.804, 23.599], [6.124, 10.104, 21.511], [0.009, 0.004, 25.658], [0.02, 1.41, 27.663], [2.029, 2.835, 27.672], [2.019, 4.29, 25.688], [8.141, 0.025, 29.696], [0.022, 1.406, 31.765], [1.949, 2.95, 31.755], [2.021, 4.285, 29.668], [0.002, 5.702, 25.743], [0.015, 7.229, 27.656], [2.025, 8.637, 27.669], [2.014, 10.102, 25.698], [0.092, 5.783, 29.606], [0.014, 7.223, 31.766], [2.035, 8.831, 31.76], [2.018, 10.108, 29.66], [4.061, 11.431, 25.742], [4.049, 1.414, 27.66], [6.11, 2.743, 27.591], [6.122, 4.288, 25.693], [4.072, 11.463, 29.611], [4.054, 1.41, 31.765], [6.2, 2.867, 31.845], [6.12, 4.287, 29.671], [4.067, 5.677, 25.732], [4.055, 7.223, 27.656], [6.115, 8.612, 27.677], [6.126, 10.098, 25.693], [3.979, 5.762, 29.62], [4.056, 7.222, 31.768], [6.105, 8.804, 31.745], [6.124, 10.104, 29.657]]}, "superlattice_after_relaxing": {"cell_A": [[8.142, 0.0, 0.0], [0.0, 11.514, 0.0], [0.0, 0.0, 32.768]], "symbols": ["In", "P", "Ga", "P", "In", "P", "In", "P", "In", "P", "In", "P", "Ga", "P", "In", "P", "In", "P", "Ga", "P", "In", "P", "Ga", "P", "In", "Sb", "Ga", "P", "Ga", "Sb", "In", "P", "In", "P", "Ga", "P", "In", "P", "In", "P", "In", "P", "In", "P", "Ga", "P", "In", "P", "In", "P", "Ga", "P", "In", "P", "Ga", "P", "In", "Sb", "Ga", "P", "Ga", "Sb", "In", "P", "Zn", "Se", "Zn", "Se", "Zn", "Se", "Zn", "Se", "Zn", "Se", "Zn", "Se", "Zn", "Te", "Zn", "Se", "Zn", "Se", "Zn", "Se", "Zn", "Te", "Zn", "Te", "Zn", "Se", "Zn", "Se", "Zn", "Te", "Zn", "Se", "Zn", "Se", "Zn", "Se", "Zn", "Se", "Zn", "Se", "Zn", "Se", "Zn", "Se", "Zn", "Te", "Zn", "Se", "Zn", "Se", "Zn", "Se", "Zn", "Te", "Zn", "Te", "Zn", "Se", "Zn", "Se", "Zn", "Te", "Zn", "Se"], "positions_A": [[8.133, 0.071, 1.144], [8.136, 1.674, 3.103], [2.019, 2.949, 3.103], [1.974, 4.138, 1.055], [8.105, 0.157, 5.121], [8.029, 1.534, 7.226], [2.02, 2.909, 7.187], [1.984, 4.347, 5.048], [8.122, 5.665, 1.27], [8.038, 7.182, 3.301], [1.906, 8.699, 3.149], [2.009, 10.108, 1.051], [8.101, 5.722, 5.195], [8.14, 7.064, 7.165], [1.902, 8.726, 7.202], [2.002, 10.217, 5.17], [4.092, -0.031, 1.311], [4.069, 1.672, 3.192], [6.113, 2.946, 3.18], [6.152, 4.107, 1.119], [4.115, 0.089, 5.181], [4.184, 1.536, 7.257], [6.123, 2.901, 7.226], [6.141, 4.252, 5.209], [4.074, 5.499, 0.981], [4.164, 7.158, 3.142], [6.238, 8.701, 3.134], [6.151, 10.02, 1.153], [4.091, 5.487, 5.108], [4.052, 7.057, 7.141], [6.221, 8.705, 7.196], [6.15, 10.088, 5.053], [8.109, 0.144, 9.346], [8.141, 1.638, 11.394], [2.011, 2.924, 11.372], [1.973, 4.188, 9.393], [8.111, 0.18, 13.451], [8.038, 1.517, 15.588], [2.031, 2.871, 15.371], [1.992, 4.354, 13.283], [8.102, 5.731, 9.341], [8.042, 7.18, 11.451], [1.903, 8.729, 11.378], [2.001, 10.167, 9.292], [8.107, 5.727, 13.372], [8.14, 7.003, 15.374], [1.933, 8.612, 15.339], [2.002, 10.225, 13.417], [4.116, 0.073, 9.354], [4.069, 1.645, 11.373], [6.125, 2.906, 11.366], [6.158, 4.096, 9.3], [4.116, 0.1, 13.394], [4.183, 1.512, 15.504], [6.121, 2.862, 15.346], [6.145, 4.249, 13.375], [4.094, 5.505, 9.367], [4.167, 7.192, 11.498], [6.248, 8.712, 11.368], [6.159, 10.039, 9.394], [4.097, 5.5, 13.448], [4.065, 6.955, 15.574], [6.202, 8.602, 15.3], [6.161, 10.11, 13.273], [-0.023, 0.081, 17.436], [0.019, 1.367, 19.53], [2.02, 2.782, 19.552], [2.002, 4.305, 17.629], [8.14, 0.001, 21.551], [0.022, 1.403, 23.595], [1.951, 2.944, 23.589], [2.015, 4.281, 21.508], [-0.008, 5.771, 17.362], [0.017, 7.226, 19.378], [2.022, 8.662, 19.472], [2.023, 10.171, 17.503], [0.089, 5.788, 21.357], [0.016, 7.196, 23.556], [2.031, 8.814, 23.585], [2.018, 10.091, 21.488], [4.096, 11.587, 17.351], [4.054, 1.38, 19.439], [6.124, 2.705, 19.39], [6.145, 4.233, 17.46], [4.077, 11.44, 21.405], [4.056, 1.4, 23.561], [6.2, 2.864, 23.646], [6.121, 4.282, 21.454], [4.091, 5.613, 17.719], [4.055, 7.241, 19.548], [6.122, 8.613, 19.509], [6.121, 10.111, 17.518], [3.976, 5.752, 21.48], [4.057, 7.214, 23.61], [6.113, 8.782, 23.585], [6.127, 10.084, 21.498], [0.008, -0.003, 25.624], [0.017, 1.404, 27.621], [2.03, 2.823, 27.665], [2.022, 4.272, 25.671], [8.138, -0.037, 29.602], [0.014, 1.407, 31.614], [1.923, 2.958, 31.806], [2.02, 4.268, 29.665], [0.002, 5.68, 25.693], [0.012, 7.204, 27.62], [2.024, 8.609, 27.627], [2.014, 10.093, 25.663], [0.092, 5.764, 29.579], [0.018, 7.269, 31.725], [2.033, 8.924, 31.83], [2.02, 10.071, 29.626], [4.063, 11.428, 25.692], [4.053, 1.4, 27.628], [6.109, 2.742, 27.59], [6.122, 4.266, 25.661], [4.075, 11.419, 29.559], [4.061, 1.425, 31.683], [6.223, 2.875, 31.921], [6.119, 4.274, 29.693], [4.072, 5.657, 25.691], [4.06, 7.209, 27.595], [6.118, 8.6, 27.665], [6.127, 10.086, 25.674], [3.977, 5.733, 29.529], [4.054, 7.29, 31.607], [6.112, 8.884, 31.872], [6.122, 10.064, 29.665]]}, "run_times": ["r²SCAN+rVV10 relaxation of a strained layer in VASP, 2 runs (32 atoms): 1,079 to 1,992 s each on 16 vCPUs (AMD EPYC).", "r²SCAN and HSE06 levels of a strained layer in VASP, 2 runs (32 atoms): 1,338 to 2,775 s each on 16 vCPUs (AMD EPYC).", "r²SCAN levels of a strained layer, without and with spin–orbit coupling, in VASP, 2 runs (32 atoms): 608 to 652 s each on 16 vCPUs (Intel Xeon).", "r²SCAN relaxation of the superlattice in VASP (128 atoms): 3,985 s on 60 vCPUs (AMD EPYC)."]}